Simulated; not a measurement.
{"formula": "BaIrSn", "space_group": "C2/m", "property": "Mössbauer parameters", "of": {"nucleus": "193Ir"}, "method": {"name": "r²SCAN", "program": "dft", "known_error": "These runs use's own PAW data, which differ from the ground state's."}, "notes": ["Spin–orbit coupling is left out, which can move the gradients at and beside Ir and Sn. In our tests it moved some heavy elements' by next to nothing, and Bi's in Bi₂Se₃ by over half.", "The line was fitted to shifts from −2.26 to +0.26 mm/s, so one outside that range may be further off."], "values": {"sites": {"Ir": {"isomer_shift_mm_per_s": 0.34, "quadrupole_splitting_mm_per_s": 4.14, "Vzz_1e21_V_per_m2": 26.4, "asymmetry": 0.3, "Vzz_axis": "at 82° to its shortest bond (to Sn)"}}}, "structure": {"cell": {"a": 12.677, "b": 4.599, "c": 6.009, "beta": 99.96}, "sites": [["Ba", "4i", 0.12, 0, 0.3349], ["Ir", "4i", 0.207, 0, 0.9008], ["Sn", "4i", 0.4011, 0, 0.1626]], "relaxed_in": "r²SCAN", "starting_structure": "a calculated one from the Alexandria database"}, "ground_state": {"method": "r²SCAN", "program": "dft", "energy_above_hull_meV_per_atom": 21, "magnetic_order": "none"}, "notes_on_the_results": {"notes": ["The parameters are for atoms at rest. Velocities are for the γ ray of 73 keV. The splitting has the sign of eQVzz, for the ground level's tabulated quadrupole moment Q of +751 mb (Stone, IAEA, INDC(NDS)-0833, 2021).", "By Löwdin's projections in the DFT code, Ir's d orbitals hold 8.16 electrons, and dxy + dx²−y² − (dxz + dyz)/2 − dz² is −0.31, with z along the axis of Vzz. These counts move charge from anions to cations, so they compare only between sites with like neighbours, and to about 0.03 electron. A positive imbalance makes Vzz more positive, but uneven p orbitals, which aren't counted, often outweigh it.", "The isomer shift is against Ir metal, from the density at the nucleus by a straight line that is fitted to the measured shifts of 7 sites. So few sites make the known error itself unsure, and five of them are complex ions, which we calculated in salts of our own choice."]}, "run_times": {"this_property": ["r²SCAN single point with electric field gradients (6 atoms, 2,520 k-points): 34 s on 16 vCPUs (Intel Xeon).", "r²SCAN single point with electric field gradients on a coarser k-mesh as a check (6 atoms, 1,200 k-points): 1.8 min on 4 vCPUs (Intel Xeon).", "r²SCAN single point (6 atoms, 576 k-points): 34 s on 4 vCPUs (AMD EPYC).", "Together these used 18 vCPU-minutes."]}}